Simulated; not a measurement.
{"formula": "ScAuSn", "space_group": "F-43m", "property": "point defect", "of": {"defect": "Sc vacancy"}, "method": {"name": "r²SCAN supercell at one k-point, searched from several starting structures in PBEsol, corrected for its size, and set against HSE06's band edges", "program": "VASP 6.6.1, with our DFT code for the band edges and the permittivity, and pydefect 0.10.1 for the correction", "known_error": "This sort of defect wasn't checked systematically, but donors' levels deeper than 0.1 eV were 0.4 eV from measured ones on average, and anion vacancies' 0.6 eV; formation energies were 0.5 eV off for Schottky and Frenkel pairs, nearly all in halides, and a like calculation of neutral oxygen vacancies was 0.8 eV off."}, "notes": ["At a charge of −1 or above, the vacancy's holes can bond the anions around it in many ways. So further starting structures brought those anions together, or moved one towards the empty site. The most promising new structures, if any, were also relaxed in r²SCAN, and count where it finds them clearly lower. A still lower one isn't ruled out.", "The remaining notes are on the crystal's structure and ground state.", "In an intermetallic compound, boride, carbide or silicide of a transition metal, the gap in r²SCAN can be too wide as well as too narrow.", "With spin–orbit coupling a gap in r²SCAN is usually too narrow, so it needn't be nearer the real one than the gap without."], "caution": "Some of these results are doubtful; see the notes after them.", "structure": {"cell": {"a": 6.464}, "sites": [["Sc", "4a", 0, 0, 0], ["Au", "4c", 0.25, 0.25, 0.25], ["Sn", "4b", 0.5, 0.5, 0.5]], "relaxed_in": "r²SCAN", "starting_structure": "a measured one from the Crystallography Open Database"}, "values": {"host_band_gap_eV": 0.31, "stable_charges": [-2, -3], "further_charges_may_be_stable": true, "transition_levels": [{"charges": "-2/-3", "above_valence_band_eV": null, "below_conduction_band_eV": null}], "formation_energy_with_fermi_level_at_valence_band_top_eV": {"-2": null, "-3": 1.53}, "formation_energy_with_fermi_level_in_mid_gap_eV": null, "growth_for_these_energies": {"favours_the_defect": "most", "chemical_potentials_from_elements_at_0_K_eV": {"Sc": -2.29}, "in_equilibrium_with": ["solid AuSn from the Materials Project"]}, "opposite_growth": {"chemical_potentials_from_elements_at_0_K_eV": {"Sc": -0.7}, "in_equilibrium_with": ["solid ScAu from the Materials Project", "solid Sc₅Sn₃ from the Materials Project"], "adds_to_formation_energy_eV": 1.6}}, "ground_state": {"method": "r²SCAN", "program": "our DFT code", "energy_above_hull_meV_per_atom": 0, "magnetic_order": "none"}, "notes_on_the_results": {"notes": ["Charges from +1 to −3 were calculated, in a supercell of 48 atoms whose images lie 11.2 Å apart. There, at one mean-value k-point, away from Γ, VASP relaxed 23 defect structures with PBEsol, and then, with r²SCAN, the best at each charge that the defect held. A relaxation stops, often at its first step in the second functional, once it is predicted to gain under 4 meV more in the first or 8 meV in the second, and that gain is counted. One that runs out of steps may have up to 50 meV left. The size correction (after Kumagai and Oba) uses a static permittivity of 19.9.", "Aligned by the mean electrostatic potential, HSE06's valence-band top lies 0.01 eV below r²SCAN's, and its conduction-band bottom 0.07 eV above r²SCAN's, whose gap is 0.23 eV with the supercell's settings. These values leave out spin–orbit coupling, which narrows the ground state's gap by 0.14 eV. Unless it is said below, a deep level stays put while those edges move, so its depth changes by that edge's shift.", "The level (−2/−3) isn't settled: at a charge of −2, no state was found that holds its hole, but with a calculated band mass of 0.82 free-electron masses that would be bound too tightly for a hydrogen-like model. It isn't known whether the defect can turn positive.", "At a charge of −3, its 4 nearest Au (at first 2.80 Å away) move about 0.05 Å outwards, and its 6 nearest Sn (at first 3.23 Å away) move about 0.1 Å inwards.", "These further numbers aren't settled. A state at a charge of −2 isn't counted, since some of the charge is in a band. If it is counted, then by r²SCAN's own states, at +1, 0, −1, −2 and −3, (0/−1) lies 0.12 eV inside the valence band, (−1/−2) lies 0.06 eV above the valence-band top and (−2/−3) lies 0.14 eV below the conduction-band bottom. A carrier in a wide orbital is counted from its band edge there, and moves with it from r²SCAN to HSE06. The energy of so spread a hole depends on the cell. At its one k-point, the perfect crystal's highest filled level lies 0.34 eV below the valence-band top.", "Whether a charge more positive than −2 is stable isn't known, since that turns on an energy that this method can't give.", "These numbers aren't settled, and are only for information. With the Fermi level at the valence-band top, the formation energy came out at 1.66 eV at a charge of +1, 1.14 eV or less at 0, 1.17 eV or less at −1 and 1.28 eV or less at −2. A bound isn't a run's energy, but that of the next charge with a weakly bound carrier added. In mid-gap the formation energy came out at 0.97 eV or less."]}, "run_times": {"this_property": ["Our DFT code, r²SCAN single point (3 atoms, 5×5×5 k-mesh): 7 s on 4 vCPUs (AMD EPYC).", "Our DFT code, HSE06 single point with band energies (3 atoms, 6×6×6 k-mesh, bands at 1 k-point): 11 s on 16 vCPUs (AMD EPYC).", "Our DFT code, r²SCAN single point with band energies (3 atoms, 7×7×7 k-mesh, bands at 4 k-points): 8 s on 4 vCPUs (AMD EPYC).", "Our DFT code, r²SCAN DFPT Γ-point phonons, permittivity and Born charges with their ground state (3 atoms, 7×7×7 k-mesh, further k-points of its own for the field's response): 19 s on 4 vCPUs (AMD EPYC).", "pydefect, finite-size charge corrections, 24 runs: 2 to 3 s each on 4 vCPUs, summing to 50 s.", "Its runs, timed or not, include those on the perfect crystal, and any on an element, but not those behind its hull of competing phases."]}}